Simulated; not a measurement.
{"formula": "Co", "space_group": "P6_3/mmc", "property": "the elastic constants, and the bulk, shear and Young's moduli", "method": {"name": "small strains, starting from the crystal as relaxed in r²SCAN", "program": "our DFT code", "run_in": "r²SCAN", "as_run": ["Our DFT code strained the relaxed crystal, in r²SCAN."], "in_general": "The cell is strained slightly along each independent direction, its atoms are relaxed, and the elastic constants are read from the stresses, in the ground state's own method and magnetic order. The moduli are Hill's means for a dense polycrystal at 0 K. They say how a perfect crystal gives at first, and nothing of when it yields or breaks. Our DFT code, VASP or ABINIT gives the forces and stresses, and our own scripts fit the constants to them. Outside our DFT code they also relax the atoms, and they correct VASP's stress for its cutoff."}, "notes": ["Our DFT code strained the relaxed crystal, in r²SCAN."], "caution": "Some of these results are doubtful; see the notes after them.", "values": {"bulk_modulus_in_GPa": null, "shear_modulus_in_GPa": null, "Young's_modulus_in_GPa": null}, "structure": {"cell": {"a": 2.471, "c": 4.018}, "sites": [["Co", "2c", "1/3", "2/3", 0.25]], "relaxed_in": "r²SCAN", "starting_structure": "a measured one from the Crystallography Open Database"}, "notes_on_the_results": {"notes": ["Stiffness: no reliable result. A strained cell lies 3.3 meV per atom lower than it would if its stress were linear in the strain, so the stresses give no reliable elastic constants. That can happen where a strain lets an open shell's orbitals or spins settle into another state, or where the crystal is near an instability.", "A linear fit to the stresses all the same gives, in GPa, C₁₁ = 389, C₁₂ = 184, C₁₃ = 126, C₃₃ = 403, C₄₄ = 83.5 (atoms relaxed under strains of about 2%, x along a and y in the plane of a and b). Hill's mean of those gives a bulk modulus of 228 GPa and a shear modulus of 101 GPa. These numbers may be far off, and don't count as results."]}, "run_times": {"this_calculation": ["Our DFT code, r²SCAN relaxation in a fixed cell for the elastic constants, 3 runs (2 atoms, 21,780 k-points, spin-polarised, 1 step): 42 to 90 s each on 4 vCPUs, summing to 3.4 min.", "Our DFT code, r²SCAN relaxation in a fixed cell for the elastic constants, 2 runs (2 atoms, 21,780 k-points, spin-polarised): 5.2 min (11 steps) and 9.1 min (10 steps) on 16 vCPUs.", "Together these used 4.0 vCPU-hours."]}}